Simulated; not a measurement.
{"formula": "Hf2Cu", "space_group": "I4/mmm", "property": "phonon-limited electrical resistivity", "method": {"name": "Harmonic phonons and their coupling to the electrons by linear response in r²SCAN, without spin–orbit coupling, and then the Boltzmann equation, whose result our own script scales to the converged plasma energy", "program": "dft", "known_error": "In our tests it gave 0.35 to 1.6 times the measured resistivities of 37 compounds, and typically 0.85 times."}, "notes": ["The mesh of phonons stands for a supercell 11 Å wide. The electrons' smearing of 0.4 eV, with which the phonons were calculated, can hide a weak charge-density wave. For the sums over the Fermi surface, the phonons and their coupling were interpolated onto a much denser mesh.", "The resistivity that is given without an axis is the inverse of the conductivity's mean over directions, the mean free path is a mean too, and the plasma energy a root mean square.", "In our tests on 20 superconductors, λ in r²SCAN was typically 1.5 times the value inferred from experiment."], "caution": "Some of these results are doubtful; see the notes after them.", "values": {"resistivity_300K_microohm_cm": 31, "resistivity_by_axis_300K_microohm_cm": {"a": 28, "c": 39}, "resistivity_rise_300K_percent_per_K": 0.35, "resistivity_77K_microohm_cm": 6.0, "resistivity_of_8nm_wire_along_best_of_three_axes_300K_microohm_cm": 47, "current_weighted_mean_free_path_300K_nm": 7.1, "drude_lifetime_300K_fs": 13, "electronic_thermal_conductivity_by_wiedemann_franz_300K_W_per_m_K": 24, "plasma_energy_eV": 3.5, "plasma_energy_by_axis_eV": {"a": 3.8, "c": 3.0}, "root_mean_square_fermi_speed_1e6_m_per_s": 0.43, "states_of_both_spins_at_fermi_level_per_eV_per_atom": 0.49, "electron_phonon_coupling_lambda": 0.32, "transport_electron_phonon_coupling": 0.35, "phonon_energy_below_which_half_of_the_transport_coupling_lies_meV": 12, "phonon_energy_below_which_half_of_the_resistivity_at_77K_lies_meV": 11}, "structure": {"cell": {"a": 3.159, "c": 11.143}, "sites": [["Hf", "4e", 0, 0, 0.344], ["Cu", "2a", 0, 0, 0]], "relaxed_in": "r²SCAN", "starting_structure": "a measured one from the Crystallography Open Database"}, "ground_state": {"method": "r²SCAN", "program": "dft", "energy_above_hull_meV_per_atom": 0, "magnetic_order": "none"}, "notes_on_the_results": {"notes": ["In μΩ cm, the resistivity is 1207 times the transport coupling, λ_tr, over the square of the plasma energy in eV, times 0.98 for how fully 300 K excites the phonons, and times 0.93 for the rest: the current favours the states that scatter least, and the bands change within kT of the Fermi level. The rise with temperature and the value at 77 K are by Ziman's formula, which at 77 K lay 10 to 80% above the full Boltzmann equation in our tests.", "The wire is a square one along a, the best of three directions at right angles, whose walls scatter every electron diffusely. Wires in other directions may differ: in our two tests on cubic metals, they gave up to 7% more in NiAl, and about twice as much in ReO₃.", "The mean free path isn't scaled to the converged plasma energy, and its convergence with the mesh for the Fermi surface wasn't checked. With an eighth of the points on the mesh for the Fermi surface, the resistivity comes out within 1%, and the wire's differs by 7%. The full mesh's density of states is within 3% of the converged one. The phonons' own mesh wasn't refined. The phonons were calculated directly at none of the wavevectors that would double the primitive cell, so an instability there could be missed."]}, "run_times": {"this_property": ["r²SCAN single point (3 atoms, 147 k-points): 5 s on 4 vCPUs (AMD EPYC).", "r²SCAN relaxation (3 atoms, 800 k-points, 4 steps): 11 s on 4 vCPUs (AMD EPYC).", "r²SCAN relaxation (3 atoms, 3,888 k-points, 4 steps): 12 s on 16 vCPUs (AMD EPYC).", "r²SCAN DFPT electron–phonon coupling with its ground state, Boltzmann resistivity and Eliashberg equations (3 atoms, 675 k-points, 25-point q-mesh, 12,800-point fine k- and q-mesh): 72 min on 16 vCPUs (AMD EPYC).", "Together these used 19 vCPU-hours."]}}